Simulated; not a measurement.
{"formula": "C12H15ClN2OS", "space_group": "P-1", "property": "orbital make-up of the electronic states", "method": {"name": "r²SCAN+rVV10, with Löwdin's projections of the states", "program": "our DFT code", "known_error": "In our tests on 61 crystals, our DFT code and VASP agreed within 0.05 eV on a centre and 1 point on a share nine times in ten, but another choice of orbitals often changes a share by 10 to 60% of itself, and typically moves a centre by 0.1 eV, or by 0.3 for an early metal's d and 0.7 for a metal's p."}, "notes": ["Our DFT code projects the states on free atoms' orbitals, made orthogonal by Löwdin's method, and our own script averages over energy, so counts and shares are approximate.", "A shell's centre is the mean energy of the middle 80% of its filled states, over all its element's atoms, and its marks are the means around their 10% and 90% points. Its count includes its share of the bonds, so a formally empty shell has one too.", "What a shell has below the lowest energy that is counted, as in the 2s bands of N, O and F, is left out, so its count can be short.", "Energies are from the valence-band top, and states are counted down to −12 eV. A shell may have gaps between its marks, so its centre is a mean and needn't be a level. Weight in a distant band can pull a mark far out, and the centre too.", "The shares of the highest filled and the lowest empty state are means over any states that are degenerate with them. Those within 0.3 eV can differ, since a flatter band nearby can outweigh that state.", "The rest of the states lies in shells that aren't named, such as most elements' outer s, or in no orbital, as between the atoms.", "The remaining notes are on the crystal's structure and ground state.", "In a crystal of molecules, the gap in r²SCAN+rVV10 was typically 35 to 45% narrower than by G₀W₀ in our tests."], "values": {"filled_shells": {"C 2p": {"electrons_per_atom": 2.8, "centre_eV": -5.38, "lower_mark_eV": -9.4, "upper_mark_eV": -2.0}, "H 1s": {"electrons_per_atom": 0.7, "centre_eV": -5.69, "lower_mark_eV": -9.9, "upper_mark_eV": -2.8}, "O 2p": {"electrons_per_atom": 4.7, "centre_eV": -3.98, "lower_mark_eV": -8.9, "upper_mark_eV": -1.5}, "N 2p": {"electrons_per_atom": 3.4, "centre_eV": -3.81, "lower_mark_eV": -8.5, "upper_mark_eV": -0.1}, "S 3p": {"electrons_per_atom": 3.9, "centre_eV": -2.91, "lower_mark_eV": -7.1, "upper_mark_eV": -0.7}, "Cl 3p": {"electrons_per_atom": 5.1, "centre_eV": -3.64, "lower_mark_eV": -6.9, "upper_mark_eV": -1.8}}, "shares_within_0.3_eV_of_the_valence_band_top_percent": {"N 2p": 60, "H 1s": 20, "C 2p": 8, "S 3p": 4, "the rest": 8}, "shares_within_0.3_eV_of_the_conduction_band_bottom_percent": {"C 2p": 77, "N 2p": 7, "S 3p": 3, "H 1s": 3, "Cl 3p": 1, "the rest": 9}, "shares_of_the_highest_filled_state_percent": {"N 2p": 61, "H 1s": 20, "C 2p": 8, "S 3p": 3, "the rest": 8}, "shares_of_the_lowest_empty_state_percent": {"C 2p": 74, "N 2p": 7, "S 3p": 4, "H 1s": 3, "Cl 3p": 2, "the rest": 10}}, "structure": {"cell": {"a": 5.968, "b": 9.247, "c": 11.843, "alpha": 102.22, "beta": 96.03, "gamma": 93.67}, "sites": [["C", "2i", 0.0138, 0.3997, 0.2713], ["C", "2i", 0.0242, 0.8051, 0.0478], ["C", "2i", 0.0252, 0.7102, 0.1419], ["C", "2i", 0.0666, 0.313, 0.1679], ["C", "2i", 0.0854, 0.7151, 0.9332], ["C", "2i", 0.1946, 0.5422, 0.7279], ["C", "2i", 0.1893, 0.92, 0.6013], ["C", "2i", 0.2956, 0.6569, 0.9296], ["C", "2i", 0.3224, 0.927, 0.181], ["C", "2i", 0.3506, 0.5697, 0.8274], ["C", "2i", 0.4343, 0.1488, 0.4186], ["C", "2i", 0.4719, 0.9698, 0.7687], ["H", "2i", 0.0372, 0.593, 0.1054], ["H", "2i", 0.0908, 1.0062, 0.6446], ["H", "2i", 0.1307, 0.2777, 0.8179], ["H", "2i", 0.1333, 0.4228, 0.3497], ["H", "2i", 0.1243, 0.8118, 0.6158], ["H", "2i", 0.1649, 0.9147, 0.5079], ["H", "2i", 0.1946, 0.0692, 0.0122], ["H", "2i", 0.2292, 0.2677, 0.1657], ["H", "2i", 0.2567, 0.1204, 0.3835], ["H", "2i", 0.3322, 0.0198, 0.8112], ["H", "2i", 0.4193, 0.6804, 1.0066], ["H", "2i", 0.4536, 0.1446, 0.5104], ["H", "2i", 0.5112, 0.5215, 0.8246], ["H", "2i", 0.4824, 0.2636, 0.411], ["H", "2i", 0.4874, 0.8625, 0.7943], ["O", "2i", 0.1914, 0.1459, 0.9637], ["N", "2i", 0.1968, 0.9318, 0.0882], ["N", "2i", 0.4273, 0.9566, 0.6443], ["S", "2i", 0.2652, 0.7815, 0.2511], ["Cl", "2i", 0.2629, 0.431, 0.6008]], "relaxed_in": "r²SCAN+rVV10", "starting_structure": "a measured one from the Crystallography Open Database"}, "ground_state": {"method": "r²SCAN+rVV10", "program": "our DFT code", "energy_above_hull_meV_per_atom": 232, "magnetic_order": "none"}, "run_times": {"this_property": ["Our DFT code, r²SCAN+rVV10 single point with density of states (64 atoms, 45 k-points, 300-point k-mesh for the density of states): 4.0 min on 16 vCPUs (Intel Xeon)."]}}